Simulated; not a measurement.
{"formula": "NH4BAsO4F", "space_group": "Cc", "property": "effective masses", "method": {"name": "r²SCAN+rVV10 without spin–orbit coupling or phonons, as the bare bands' conductivity masses, averaged over each edge's carriers at 300 K", "program": "The DFT code and BoltzTraP2 26.3.1", "known_error": "We have no test on bands as narrow as its holes', whose masses depend strongly on the functional, and whose real carriers often hop as small polarons, while in our tests the electrons' masses of 12 semiconductors were 8% off HSE06's."}, "notes": ["The layers lie in the ab plane.", "A carrier's mass is the harmonic mean over directions.", "The distance to the next band is the least at one k-point, among the states within 0.1 eV of the edge.", "A density-of-states mass gives the effective density of states at 300 K, and can lie under the conductivity mass where a band isn't parabolic.", "The remaining notes are on the crystal's structure and ground state.", "The gap in r²SCAN+rVV10 is typically 20 to 30% too narrow, by our tests."], "values": {"electron_mass_mₑ": 0.65, "electron_masses_by_direction_mₑ": {"along b": 0.6, "at 9° from [10−1]": 0.66, "at 29° from the normal to the bc plane": 0.69}, "electron_mass_within_layers_mₑ": 0.64, "electron_density_of_states_mass_mₑ": 0.64, "effective_density_of_conduction_states_at_300_K_per_cm3": 1.3e+19, "conduction_bottom_at": "Γ", "distance_to_the_next_conduction_band_eV": 0.48, "hole_mass_mₑ": 26, "hole_masses_by_direction_mₑ": {"along b": 17, "at 35° from [10−1]": 28, "at 16° from [101]": 41}, "hole_mass_within_layers_mₑ": 22, "hole_density_of_states_mass_mₑ": 19, "effective_density_of_valence_states_at_300_K_per_cm3": 2e+21, "valence_top_at": "Γ", "distance_to_the_next_valence_band_eV": 0.0}, "structure": {"cell": {"a": 4.404, "b": 8.079, "c": 12.468, "beta": 90.15}, "sites": [["N", "4a", 0, 0.1487, 0], ["H", "4a", 0.0365, 0.1545, 0.0807], ["H", "4a", 0.1773, 0.0856, -0.0357], ["H", "4a", 0.302, 0.4137, 0.4836], ["H", "4a", 0.487, 0.2334, 0.468], ["B", "4a", 0.1101, 0.16, 0.6948], ["As", "4a", 0.103, 0.4826, 0.7777], ["O", "4a", 0.2764, 0.3104, 0.7271], ["O", "4a", 0.3341, 0.0264, 0.6831], ["O", "4a", 0.3821, 0.3714, 0.2774], ["O", "4a", 0.4837, 0.0305, 0.4025], ["F", "4a", 0.4752, 0.3223, 0.0936]], "relaxed_in": "r²SCAN+rVV10", "starting_structure": "a measured one from the Crystallography Open Database"}, "ground_state": {"method": "r²SCAN+rVV10", "program": "dft", "energy_above_hull_meV_per_atom": 19, "magnetic_order": "none"}, "run_times": {"this_property": ["r²SCAN+rVV10 single point with band energies, 5 runs (24 atoms, 50 k-points): from 12 s (bands at 75 k-points) to 30 s (bands at 320 k-points) on 16 vCPUs (AMD EPYC), summing to 89 s.", "r²SCAN+rVV10 single point with band energies (24 atoms, 50 k-points, bands at 5 k-points): 15 s on 4 vCPUs (AMD EPYC).", "BoltzTraP2, band interpolation and Boltzmann transport (24 atoms, 8 bands, 389 irreducible k-points): 34 s on 4 vCPUs (AMD EPYC).", "Together these used 27 vCPU-minutes."]}}